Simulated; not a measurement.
{"formula": "CrRh5Pt6", "space_group": "Immm", "property": "plasma frequency and Fermi velocity", "method": {"name": "r²SCAN", "program": "The DFT code and BoltzTraP2 26.3.1", "known_error": "In our tests on 28 metals, its plasma frequencies missed the measured ones by 13% in the median and were mostly too high, most of all in the magnets Fe and FeSn, at 1.7 and 2.6 times the measured."}, "notes": ["The sums over the Fermi surface are at 300 K, without spin–orbit coupling. The plasma frequency is Drude's, unscreened. All electrons are taken to have one mean free path λ, which isn't calculated. Correlations that make electrons heavier are left out.", "These are the figures of the magnetic order that is given, and can change much with that order.", "The remaining notes are on the crystal's structure and ground state.", "r²SCAN puts the magnetic metals Cr, Fe and Co too low in energy beside many of their compounds, so one that has been made can seem unstable, most of all where that element is among its competing phases.", "The magnetic orders were compared without spin–orbit coupling, which is strong on Rh, and can change which is lowest.", "r²SCAN can give a metal moments that are too large, or that the real one lacks, and can choose the wrong order."], "caution": "Some of these results are doubtful; see the notes after them.", "structure": {"cell": {"a": 3.861, "b": 7.773, "c": 11.593}, "sites": [["Cr", "2a", 0, 0, 0], ["Rh", "2d", 0.5, 0, 0.5], ["Rh", "4i", 0, 0, 0.3359], ["Rh", "4j", 0.5, 0, 0.1651], ["Pt", "4h", 0, 0.2543, 0.5], ["Pt", "8l", 0, 0.2478, 0.1664]], "relaxed_in": "r²SCAN", "starting_structure": "a calculated one from the Alexandria database"}, "values": {"plasma_frequency_eV": 5.73, "rms_fermi_velocity_1e5_m_per_s": 3.84, "resistivity_times_mean_free_path_1e-16_ohm_m2": 6.52, "lowest_plasma_frequency_eV": 5.57, "highest_plasma_frequency_eV": 5.84, "resistivity_times_mean_free_path_along_best_axis_1e-16_ohm_m2": 6.29, "resistivity_times_mean_free_path_along_worst_axis_1e-16_ohm_m2": 6.93, "spin_polarisation_of_current_percent": -44}, "ground_state": {"method": "r²SCAN", "program": "dft", "energy_above_hull_meV_per_atom": 17, "magnetic_order": "ferrimagnetic"}, "notes_on_the_results": {"notes": ["The plasma frequency is 5.84 eV along a, 5.79 along b and 5.57 along c, with a root mean square of 5.73.", "The resistivity times λ is 6.29 × 10⁻¹⁶ Ω m² along a, 6.38 along b and 6.93 along c, with a harmonic mean of 6.52.", "The mean plasma frequency is 3.03 eV for the majority spin and 4.87 eV for the minority spin, which add in squares. In these sums the two spins have 0.56 and 0.68 states per eV and atom, with root-mean-square velocities of 3.03 and 4.39 × 10⁵ m/s. With one relaxation time, the current's spin polarisation is 44%, in favour of the minority spin.", "These figures aren't quite converged: between the two densest k-meshes that were used, the lowest, the middle and the highest plasma frequency differ by 0.22, 0.20 and 0.19 eV, and their root mean square by 4%.", "A check of the slopes at some points suggests that the interpolation makes the plasma frequency about 4% too low."]}, "run_times": {"this_property": ["r²SCAN single point with band energies, 51 runs (12 atoms, 540 k-points, spin-polarised): from 26 s (bands at 76 k-points) to 1.7 min (bands at 400 k-points) on 16 vCPUs, summing to 47 min.", "BoltzTraP2, band interpolation and Boltzmann transport, 4 runs (12 atoms): from 7 s (25 bands, 76 irreducible k-points) to 19 s (26 bands, 1,319 irreducible k-points) on 4 vCPUs (Intel Xeon), summing to 47 s.", "BoltzTraP2, band interpolation and Boltzmann transport, 2 runs (12 atoms, 26 bands): 60 s (3,789 irreducible k-points) and 9.9 min (11,197 irreducible k-points) on 32 vCPUs.", "Together these used 19 vCPU-hours."]}}